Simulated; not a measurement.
{"formula": "SrPdIn", "space_group": "Pbcm", "property": "orbital make-up of the electronic states", "method": {"name": "r²SCAN, with Löwdin's projections of the states", "program": "our DFT code", "known_error": "In our tests on 61 crystals, our DFT code and VASP agreed within 0.05 eV on a centre and 1 point on a share nine times in ten, but another choice of orbitals often changes a share by 10 to 60% of itself, and typically moves a centre by 0.1 eV, or by 0.3 for an early metal's d and 0.7 for a metal's p."}, "notes": ["Our DFT code projects the states on free atoms' orbitals, made orthogonal by Löwdin's method, and our own script averages over energy, so counts and shares are approximate.", "A shell's centre is the mean energy of the middle 80% of its filled states, over all its element's atoms, and its marks are the means around their 10% and 90% points. Its count includes its share of the bonds, so a formally empty shell has one too.", "Energies are from the Fermi level, and states are counted down to −12 eV, or −17 for In 5s and In 5p. A shell may have gaps between its marks, so its centre is a mean and needn't be a level. Weight in a distant band can pull a mark far out, and the centre too.", "Densities of states are of both spins, and are converged to about 5%, except beside narrow peaks and in dips. Those at the Fermi level are averaged over about 0.1 eV, so beside a steep edge they take in its tail.", "The rest of the states lies in shells that aren't named, such as most elements' outer s, or in no orbital, as between the atoms. Most metals' empty p shells aren't projected on, so their neighbours' counts and shares take in part of that weight.", "The empty d shell of Sr is projected on for the shares, and not for the counts.", "The d shell of Sr is wide enough to take in part of the neighbours' states, so its weight at the Fermi level can be too high.", "These states are calculated without spin–orbit coupling, which would split In 5p."], "caution": "The crystal's structure or ground state is in some doubt; see the notes after the results.", "values": {"filled_shells": {"Pd 4d": {"electrons_per_atom": 9.5, "centre_eV": -2.99, "lower_mark_eV": -3.8, "upper_mark_eV": -2.2}, "In 5s": {"electrons_per_atom": 1.3, "centre_eV": -5.63, "lower_mark_eV": -7.6, "upper_mark_eV": -1.5}, "In 5p": {"electrons_per_atom": 2.5, "centre_eV": -2.32, "lower_mark_eV": -5.3, "upper_mark_eV": -0.3}}, "states_at_the_fermi_level_per_eV_per_atom": 0.44, "mean_states_per_eV_per_atom_in_ranges_from_the_fermi_level": {"−1.5 to 0 eV": 0.42, "−0.3 to 0 eV": 0.45, "0 to 0.3 eV": 0.42, "0 to 1.5 eV": 0.57}, "shares_at_the_fermi_level_percent": {"In 5p": 43, "Sr 4d": 28, "Pd 4d": 11, "In 5s": 5, "the rest": 13}, "states_at_the_fermi_level_per_eV_per_atom_of_its_element": {"Sr 4d": 0.37, "Pd 4d": 0.14, "In 5s": 0.064, "In 5p": 0.56}}, "structure": {"cell": {"a": 5.979, "b": 8.247, "c": 6.242}, "sites": [["Sr", "4d", 0.145, 0.0954, 0.25], ["Pd", "4d", 0.3636, 0.4696, 0.25], ["In", "4c", 0.6148, 0.25, 0]], "relaxed_in": "r²SCAN", "starting_structure": "a calculated one from the Alexandria database"}, "ground_state": {"method": "r²SCAN", "program": "our DFT code", "energy_above_hull_meV_per_atom": 41, "magnetic_order": "none"}, "notes_on_the_results": {"notes": ["Within 1.5 eV of the Fermi level the density of states, per eV and atom and averaged over about 0.1 eV, is highest (0.70) at +0.80 eV. Within 1.5 eV of the Fermi level it is lowest (0.33) at −0.75 eV.", "The remaining notes are on the crystal's structure and ground state.", "The crystal lies 41 meV per atom above another structure of this formula, one from the Materials Project in space group Pnma."]}, "run_times": {"this_property": ["Our DFT code, r²SCAN single point with density of states, 2 runs (12 atoms, 180 k-points, 968-point k-mesh for the density of states): 42 s to 1.7 min each on 16 vCPUs (Intel Xeon).", "Of these, the runs added for the analysis of the shells (methods run: r²SCAN) used 11 vCPU-minutes.", "Of these, the runs added for the analysis of the Fermi level (methods run: r²SCAN) used 27 vCPU-minutes.", "A calculation may also rest on runs that weren't added for it."]}}